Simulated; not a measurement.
{"formula": "NaCaMoF6", "space_group": "P-31c", "property": "relaxed structure and formation energy", "method": {"name": "r²SCAN+U (U = 2.7 eV on Mo)", "program": "dft", "known_error": "On oxides and halides with a U in our tests, it missed measured formation enthalpies by 0.03 eV per atom and volumes by 1% on average. Its competing phases and elements may have used any of our builds. Put on one zero, their energies agreed within 0.13 meV per atom in nine of ten, but about one magnetic run in fifty ended in another state."}, "notes": ["The hull is built from a list of measured and predicted phases of these elements, in the same method. Most of those were relaxed by a learned potential and then loosely by DFT, which in a few left the potential's cell as it was.", "The energies of the metals with a U, and of O₂, F₂ and Cl₂, each have a shift that is fitted to measured formation enthalpies.", "In our tests on fluorides of Cr and Co, the method favoured the metal's higher valence by about 0.2 eV per metal atom, which bears on the energy above the hull.", "The formation energy is relative to bcc Na, fcc Ca, Mo's fitted energy and F₂'s fitted energy.", "Our list of phases has no other structure of this formula, so none was compared.", "The gap in r²SCAN+U may be too narrow, but a U on Mo or W can also open a gap in a crystal that is really a metal.", "r²SCAN+U can choose the wrong magnetic order, or give one to a crystal that really has none."], "caution": "Some of these results are doubtful; see the notes after them.", "structure": {"cell": {"a": 5.796, "c": 8.968}, "sites": [["Na", "2b", 0, 0, 0], ["Ca", "2c", "1/3", "2/3", 0.25], ["Mo", "2d", "2/3", "1/3", 0.25], ["F", "12i", 0.0248, 0.361, 0.632]], "relaxed_in": "r²SCAN+U (U = 2.7 eV on Mo)", "before_relaxation": {"source": "a calculated one from the Alexandria database", "space_group": "P-31c", "cell": {"a": 5.872, "c": 9.356}, "sites": [["Na", "2b", 0, 0, 0], ["Ca", "2c", "1/3", "2/3", 0.25], ["Mo", "2d", "2/3", "1/3", 0.25], ["F", "12i", 0.0226, 0.3616, 0.6339]]}}, "values": {"formation_energy_eV_per_atom": -3.297, "energy_above_hull_meV_per_atom": 49, "band_gap_eV": 4.8, "gap_is_direct": true, "least_direct_gap_eV": 4.8, "density_g_per_cm3": 3.48, "volume_Å3_per_atom": 14.49, "magnetic_order": "antiferromagnetic", "kind_of_order_is_decided_in_this_method": false, "net_moment_μB_per_formula_unit": 0.0, "dimensions_of_bonding": 3, "is_polar": false, "nearest_neighbours_Å": {"Mo–F": 2.07, "Ca–F": 2.26, "Na–F": 2.34}, "neighbours": {"Na": "6 F at 2.34 Å [NaF₆ octahedron, angles 83 to 97°]", "Ca": "6 F at 2.26 Å [CaF₆ octahedron, angles 75 to 100°]", "Mo": "6 F at 2.07 Å [MoF₆ octahedron, angles 83 to 96°]", "F": "1 Mo at 2.07 Å, 1 Ca at 2.26 Å and 1 Na at 2.34 Å"}, "shortest_distances_of_other_pairs_Å": {"Ca–Mo": 3.35}, "lowest_mixture_of_other_formulas": [{"formula": "NaMoF4", "space_group": "P2_1/c", "share_of_atoms": 0.667, "formation_energy_eV_per_atom": -2.89, "structure_is_by_analogy": true}, {"formula": "CaF2", "space_group": "Fm-3m", "share_of_atoms": 0.333, "formation_energy_eV_per_atom": -4.259, "structure_is_from": "the Materials Project"}], "energy_above_that_mixture_meV_per_atom": 49}, "notes_on_the_results": {"notes": ["DFT reaches this structure both by itself and after a learned potential has taken the relaxation's first steps. No distortion of lower symmetry was looked for, except any that an order of spins or orbitals brings, so the crystal may be unstable against one.", "The lowest orders that were compared lie within 1 meV per magnetic atom of each other, so in this method the crystal would order only below about 10 K, if at all, unless other pairs of spins couple more strongly.", "Through its 6 F, Na shares corners with 6 Ca and 6 Mo. Through its 6 F, Ca shares edges with 3 Mo, and corners with 6 Na. Through its 6 F, Mo shares edges with 3 Ca, and corners with 6 Na.", "The magnetic order is undecided, since the lowest states are too close to rank with confidence.", "The gap depends on the order: in r²SCAN+U and on the same k-points, another state, with a net moment of 3.0 μB per formula unit, has a gap that is 0.07 eV narrower.", "Occupations of the d shells' natural orbitals, out of 1 for each spin, with U = 2.7 eV on Mo: Mo, majority 0.99 × 2, 0.98, 0.23 × 2 and minority 0.20 × 2, 0.09 × 2, 0.08.", "The band gap is direct, at Γ. The valence bands are as high at A, to within 0.01 eV."]}, "run_times": {"relaxation_and_ground_state": ["The learned potential PET-MAD, first guess at the structure, which DFT may not use (18 atoms): 17 s on 4 vCPUs (Intel Xeon).", "r²SCAN+U single point, 8 runs (spin-polarised): from 15 s (18 atoms, 24 k-points, light settings) to 43 s (36 atoms, 12 k-points, light settings) on 4 vCPUs (Intel Xeon), summing to 3.3 min.", "r²SCAN+U single point, 3 runs (spin-polarised): from 10 s (36 atoms, 12 k-points, light settings) to 34 s (18 atoms, 245 k-points) on 16 vCPUs (Intel Xeon), summing to 62 s.", "r²SCAN+U relaxation, 3 runs (18 atoms, spin-polarised): from 9 s (48 k-points, 2 steps) to 20 s (24 k-points, 6 steps) on 16 vCPUs (Intel Xeon), summing to 42 s.", "r²SCAN+U single point (18 atoms, 24 k-points, light settings): 16 s on 4 vCPUs (Intel Xeon).", "r²SCAN+U single point with band energies, 2 runs (18 atoms, 245 k-points, spin-polarised): 31 s (bands at 13 k-points) and 34 s (bands at 50 k-points) on 16 vCPUs (Intel Xeon).", "Together these used 60 vCPU-minutes."]}}